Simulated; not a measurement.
{"what": "The passage of one K atom through monolayer 1H-MoS₂ with two neighbouring S vacancies in the upper face.", "series": ["Metals through monolayer 1H-MoS₂ with two neighbouring S vacancies in the upper face (the metal changes)", "K through openings in monolayer 1H-MoS₂ (the opening changes)"], "method": "Plane-wave PAW DFT in our DFT code, with a smooth cutoff about 450 eV, Gaussian smearing of 0.01 eV, a dipole correction and a search for lower electronic states at each minimum and top. Structures, and every value that names no other method, are from r²SCAN+rVV10 on Γ alone, at its own lattice constant. The values of HSE06+rVV10, rev-vdW-DF2, RPBE are single points at those structures, and not their own minima or saddles. HSE06's rVV10 has our DFT code's own fitted damping. RPBE has no dispersion. Each value under energies includes the change that r²SCAN+rVV10 gave on a Γ-centred 3×3 k-mesh. The periodic cell is neutral, with one guest, and the sheet free-standing, with no substrate, metal film or field. Energies are static, with no zero-point or thermal terms, and with collinear spin and no spin–orbit coupling.", "search": "The learned potential PET-MAD-S 1.6 proposed the structures: it dropped the atom on up to ten spots of each face (or of one, where they're alike) and put it at 16 random places in the sheet, all within 2.3 Å of the defect's middle, and relaxed 14 ways through, of which 2 had their minima relaxed in DFT. The minima and tops given here were then relaxed in r²SCAN+rVV10, with every atom free and the cell fixed, the tops by a climbing elastic band. The atom was also dropped into the widest channel in r²SCAN+rVV10 itself. The path is the lowest over all those hops, which may be joined through copies by symmetry. Hops that looked far lower than the highest weren't climbed. No path was tried on which the atom stays behind in place of one of the sheet's, so a lower route may exist.", "lab_check": "The barriers are unchecked, as we found no measured one for a metal's passage through a known opening. Against related measurements, mostly on supported sheets or bulk crystals, r²SCAN+rVV10 missed two of our marks. Taking a top under the free atom's energy plus 0.3 eV as passable, it gave 4 of 5 reported outcomes (3 of them inferred with DFT's help), but not the only one that was blocked, Au at bilayer silica. For K on graphene it gave a binding 46% (0.46 eV) stronger, and a height just over 7% lower, than those on graphite, against marks of 25% and 7%. It met our marks on 6 bond lengths in graphene's holes (1.2% off on average; 4 are EXAFS fits of N-doped carbon powders) and on adatoms' sites and magnetism (5 of 6 right, but not Co's site).", "known_errors": "The search can miss a lower path or minimum. A second one, with other random starts and twice the effort, moved 5 of 58 random cases' barriers by over 0.1 eV: one down by 0.4 eV (53%), and four up by 8 to 14%. Another learned potential led DFT to a barrier over 0.1 eV lower in 2 of 27 (by 4 to 5%), and to such a deeper minimum in 1 of 28 (by 7% of its binding). Cells about twice as large moved 10 barriers by 0.05 eV on average (1.5% of their mean, but 45% of the smallest), and their binding energies by up to 7%, though the cases that depend most on the k-mesh weren't among them. In 4 cases VASP, on the same structures, differed by up to 0.02 eV in the barrier (at most 8%) and up to 0.13 eV in the binding energy (29% of that one).", "definitions": "A minimum counts if the guest has pulled none of the sheet's atoms from its place and lies within 3.1 Å of the defect's axis, or else only where no other was found. A landing is the lowest such one that an atom dropped from that side relaxed into, which can lie within the sheet, or at which the proposed paths stopped at over 2.1 Å from the middle on that side, if the way from there has the same top. A barrier is the path's top over that landing, so it leaves out the energy to get away again afterwards. The binding energy is the free atom's and the empty sheet's, less that of the deepest minimum that counts, which needn't lie on the path. A height is over the sheet's middle plane, as that lies about the atom. The solid metal is bcc K.", "empty_sheet": {"cell": "Mo27S52", "unstrained_lattice_constant_A": 3.172, "faces_are_alike": false, "widest_straight_channel_radius_to_the_nuclei_A": 1.65, "cell_moment_muB": {"r²SCAN+rVV10": 0.0, "HSE06+rVV10": 0.0, "rev-vdW-DF2": 0.0, "RPBE": 0.0}, "highest_filled_and_lowest_empty_level_from_the_upper_vacuum_eV": {"r²SCAN+rVV10": [-6.02, -4.98], "HSE06+rVV10": [-6.29, -4.82]}, "about": "This is the lowest form that was found from starts near the plain cut. One whose atoms have hopped to other sites could be lower.", "largest_move_as_the_opening_relaxed_A": 0.29}, "free_atom_moment_muB": {"r²SCAN+rVV10": 1.0, "HSE06+rVV10": 1.0, "rev-vdW-DF2": 1.0, "RPBE": 1.0}, "energies": {"barrier_from_above_eV": {"r²SCAN+rVV10": 9.43, "HSE06+rVV10": 9.2, "rev-vdW-DF2": 9.18, "RPBE": 9.57}, "barrier_from_below_eV": {"r²SCAN+rVV10": 9.17, "HSE06+rVV10": 8.9, "rev-vdW-DF2": 8.95, "RPBE": 9.36}, "binding_energy_eV": {"r²SCAN+rVV10": 3.05, "HSE06+rVV10": 3.08, "rev-vdW-DF2": 2.7, "RPBE": 2.34}, "top_over_the_free_atom_eV": {"r²SCAN+rVV10": 6.39, "HSE06+rVV10": 6.13, "rev-vdW-DF2": 6.48, "RPBE": 7.23}, "deepest_minimum_over_the_solid_metal_eV": {"r²SCAN+rVV10": -2.13}, "top_over_the_solid_metal_eV": {"r²SCAN+rVV10": 7.31}, "deepest_minimum_over_an_adatom_on_the_perfect_sheet_eV": {"r²SCAN+rVV10": -1.11, "HSE06+rVV10": -1.16, "rev-vdW-DF2": -1.09, "RPBE": -1.12}, "top_over_an_adatom_on_the_perfect_sheet_eV": {"r²SCAN+rVV10": 8.33, "HSE06+rVV10": 8.04, "rev-vdW-DF2": 8.09, "RPBE": 8.45}}, "agreement": {"barrier_from_above": "The 4 functionals span 0.39 eV (4% of r²SCAN+rVV10's value), and agree on the sign.", "binding_energy": "The 4 functionals span 0.74 eV (24% of r²SCAN+rVV10's value), and agree on the sign.", "top_over_the_free_atom": "The 4 functionals span 1.10 eV (17% of r²SCAN+rVV10's value), and agree on the sign."}, "rates": {"about": "log₁₀ of the passages a second of an atom at the upper landing, by Arrhenius's law with an assumed, and not calculated, attempt frequency of 10¹³ per second. It leaves out getting away on the far side, and the atom's leaving by easier ways.", "at_100_C": {"r²SCAN+rVV10": -114.4, "HSE06+rVV10": -111.3, "rev-vdW-DF2": -111.0, "RPBE": -116.3, "spread_in_decades": 5.3}, "at_400_C": {"r²SCAN+rVV10": -57.6, "HSE06+rVV10": -55.9, "rev-vdW-DF2": -55.7, "RPBE": -58.6, "spread_in_decades": 2.9}}, "landing_from_above": {"height_A": 3.31, "nearest_neighbours_A": {"S": [3.33, 3.33, 3.43, 3.43], "Mo": [3.71, 3.75, 3.86]}, "guest_hirshfeld_moment_muB": 0.01, "guest_bader_charge_e": 0.88, "largest_move_of_a_sheet_atom_A": 0.08, "cell_moment_muB": {"r²SCAN+rVV10": 1.0, "HSE06+rVV10": 1.0, "rev-vdW-DF2": 1.0, "RPBE": 1.0}, "highest_filled_and_lowest_empty_level_from_the_upper_vacuum_eV": {"r²SCAN+rVV10": [-4.66, -4.2], "HSE06+rVV10": [-5.02, -4.05]}}, "landing_from_below": {"height_A": -4.05, "nearest_neighbours_A": {"S": [3.08, 3.08, 3.11]}, "guest_hirshfeld_moment_muB": 0.0, "guest_bader_charge_e": 0.9, "largest_move_of_a_sheet_atom_A": 0.07, "cell_moment_muB": {"r²SCAN+rVV10": 1.0, "HSE06+rVV10": 1.0, "rev-vdW-DF2": 1.0, "RPBE": 1.0}, "highest_filled_and_lowest_empty_level_from_the_upper_vacuum_eV": {"r²SCAN+rVV10": [-5.31, -4.91], "HSE06+rVV10": [-5.61, -4.81]}}, "top_of_the_path": {"height_A": -0.7, "nearest_neighbours_A": {"S": [2.61, 2.64, 2.65, 2.9, 3.26], "Mo": [2.77, 2.83, 3.07, 3.08, 3.69, 3.71]}, "guest_hirshfeld_moment_muB": 0.02, "guest_bader_charge_e": 0.64, "sheet_bonds_opened": ["Mo–S from 2.35 to 5.11 Å", "Mo–S from 2.37 to 4.03 Å"], "sheet_bonds_made": ["Mo–S from 3.99 to 2.57 Å"], "largest_move_of_a_sheet_atom_A": 1.83, "cell_moment_muB": {"r²SCAN+rVV10": 1.0, "HSE06+rVV10": 1.0, "rev-vdW-DF2": 1.0, "RPBE": 1.0}, "highest_filled_and_lowest_empty_level_from_the_upper_vacuum_eV": {"r²SCAN+rVV10": [-5.61, -5.15], "HSE06+rVV10": [-5.96, -4.92]}, "energy_of_bending_the_sheet_alone_eV": 7.03}, "path": {"about": "From above to below, in r²SCAN+rVV10, without the finer mesh. Energies count from the landing from above, and the images' include the smearing's entropy.", "steps": [{"minimum_eV": 0.0, "height_A": 3.31, "nearest_neighbours_A": {"S": [3.33, 3.33, 3.43, 3.43], "Mo": [3.71, 3.75, 3.86]}}, {"hop": "climbed", "top_eV": 9.4, "images_height_A": [3.31, 2.55, 0.96, -0.7, -2.27, -3.86, -3.99, -4.04, -4.03], "images_eV": [0.0, 3.82, 7.92, 9.4, 7.89, 4.23, 1.2, 0.27, 0.28], "images_cell_moment_muB": [1.0, 1.0, 1.0, 1.0, 1.0, 1.0, 1.0, 1.0, 1.0]}, {"minimum_eV": 0.28, "height_A": -4.03, "nearest_neighbours_A": {"S": [3.08, 3.08, 3.1]}}, {"hop": "not climbed, as it looked far lower than the highest"}, {"minimum_eV": 0.27, "height_A": -4.05, "nearest_neighbours_A": {"S": [3.08, 3.08, 3.11]}}], "crosses_this_far_from_the_axis_A": 1.1, "higher_paths_tops_eV": [9.54]}, "structures": {"about": "Cartesian positions in Å, from r²SCAN+rVV10, of the guest and of 24 of the sheet's atoms about its way.", "cell": [[14.276, 8.242, 0.0], [-14.276, 8.242, 0.0], [0.0, 0.0, 17.0]], "empty": ["Mo 2.29 -0.49 -0.14", "S 3.82 -1.36 1.50", "S 3.97 -1.36 -1.61", "S -3.85 1.38 1.53", "S -3.96 1.39 -1.58", "Mo -0.72 -0.41 -0.17", "S 0.77 -1.40 -1.71", "Mo -2.32 2.27 -0.09", "S -0.82 1.36 -1.71", "S -2.33 4.05 1.52", "S -2.41 4.12 -1.60", "Mo 0.72 2.22 -0.14", "S 2.13 1.23 1.49", "S 2.38 1.37 -1.64", "Mo -0.80 5.00 -0.04", "S 0.73 3.99 1.50", "S 0.81 4.11 -1.61", "Mo -2.32 -3.16 -0.01", "S -0.73 -4.03 1.53", "S -0.78 -4.13 -1.58", "Mo 0.80 -3.15 -0.09", "Mo -3.89 -0.43 -0.01", "S -2.17 -1.25 1.49", "S -2.34 -1.35 -1.62"], "landing_from_above": ["K -0.84 1.56 3.15", "Mo 2.31 -0.50 -0.15", "S 3.83 -1.37 1.50", "S 3.98 -1.37 -1.61", "S -3.86 1.38 1.53", "S -4.00 1.37 -1.61", "Mo -0.72 -0.39 -0.18", "S 0.77 -1.39 -1.71", "Mo -2.38 2.27 -0.15", "S -0.83 1.38 -1.73", "S -2.34 4.04 1.50", "S -2.40 4.16 -1.62", "Mo 0.77 2.17 -0.18", "S 2.15 1.21 1.50", "S 2.41 1.36 -1.66", "Mo -0.80 5.01 -0.04", "S 0.73 3.96 1.47", "S 0.80 4.12 -1.61", "Mo -2.31 -3.15 0.00", "S -0.72 -4.02 1.54", "S -0.78 -4.12 -1.57", "Mo 0.81 -3.13 -0.08", "Mo -3.90 -0.43 -0.01", "S -2.16 -1.23 1.50", "S -2.35 -1.35 -1.62"], "landing_from_below": ["K -0.81 -0.47 -4.16", "Mo 2.31 -0.43 -0.17", "S 3.82 -1.34 1.48", "S 3.98 -1.37 -1.61", "S -3.86 1.37 1.54", "S -3.97 1.39 -1.58", "Mo -0.76 -0.44 -0.15", "S 0.79 -1.39 -1.69", "Mo -2.34 2.25 -0.09", "S -0.81 1.37 -1.69", "S -2.33 4.03 1.52", "S -2.40 4.11 -1.59", "Mo 0.78 2.22 -0.16", "S 2.18 1.26 1.50", "S 2.42 1.40 -1.67", "Mo -0.80 5.00 -0.03", "S 0.75 3.98 1.48", "S 0.81 4.13 -1.61", "Mo -2.33 -3.17 -0.01", "S -0.74 -4.03 1.54", "S -0.79 -4.14 -1.58", "Mo 0.77 -3.15 -0.09", "Mo -3.91 -0.43 -0.01", "S -2.20 -1.27 1.51", "S -2.36 -1.37 -1.62"], "top_of_the_path": ["K -1.13 0.12 -0.83", "Mo 2.43 -0.57 -0.10", "S 3.88 -1.43 1.56", "S 4.05 -1.43 -1.59", "S -3.66 1.44 1.23", "S -3.98 1.37 -1.77", "Mo 0.12 -1.56 0.99", "S 0.81 -1.58 -1.39", "Mo -2.35 2.65 -0.49", "S -0.78 2.26 -2.27", "S -2.31 4.12 1.36", "S -2.49 4.54 -1.79", "Mo 0.67 2.58 -0.42", "S 1.87 1.27 1.35", "S 2.33 1.35 -1.68", "Mo -0.80 5.20 -0.14", "S 0.66 4.10 1.40", "S 0.90 4.47 -1.73", "Mo -2.45 -3.26 -0.03", "S -0.72 -3.92 1.61", "S -0.85 -4.22 -1.58", "Mo 0.96 -3.51 -0.14", "Mo -4.05 -0.52 -0.15", "S -2.31 -1.32 1.39", "S -2.77 -1.71 -1.82"]}, "run_times": ["relaxation with r²SCAN+rVV10 in our DFT code (3 atoms): 6 s on 8 vCPUs (AMD EPYC).", "starting structures, relaxed by the learned potential PET-MAD-S 1.6 (79 atoms): 52 s on 4 vCPUs (AMD EPYC).", "r²SCAN+rVV10 relaxations in our DFT code, with searches for lower electronic states, 27 runs (79 to 80 atoms): 93 to 540 s each on 16 vCPUs (AMD EPYC, Intel Xeon).", "a search for resting places and paths, by the learned potential PET-MAD-S 1.6 (80 atoms): 954 s on 8 vCPUs (AMD EPYC).", "r²SCAN+rVV10 climbing elastic band in our DFT code, with a search for lower electronic states at its top, 2 runs (80 atoms): 1,288 to 1,806 s each on 16 vCPUs (AMD EPYC).", "single points in our DFT code, with searches for lower electronic states, by r²SCAN+rVV10, rev-vdW-DF2, RPBE, 5 runs (1 to 80 atoms): 61 to 1,445 s each on 16 vCPUs (AMD EPYC).", "HSE06+rVV10 single point in our DFT code, started from r²SCAN+rVV10's, with searches for lower electronic states, 5 runs (1 to 80 atoms): 13 to 74 s each on one H200.", "single points in our DFT code, with searches for lower electronic states, by r²SCAN+rVV10 (79 atoms): 283 s on 16 vCPUs (AMD EPYC).", "r²SCAN+rVV10 relaxation of the solid metal in our DFT code (1 atoms): 17 s on 8 vCPUs (AMD EPYC)."]}